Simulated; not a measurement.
{"formula": "Ga3AlN4", "space_group": "Pm", "property": "relaxed structure and formation energy", "method": {"name": "r²SCAN", "program": "dft", "known_error": "On compounds other than oxides and halides in our tests, it missed measured formation enthalpies by 0.06 eV per atom and volumes by 1.6% on average. Its competing phases and elements may have used one too. Put on one zero, their energies agreed within 0.13 meV per atom in nine of ten, but about one magnetic run in fifty ended in another state."}, "notes": ["A learned potential took the relaxation's first steps, and DFT finished it. No distortion of lower symmetry was looked for, except any that an order of spins or orbitals brings, so the crystal may be unstable against one.", "The hull is built from a list of measured and predicted phases of these elements, in the same method. Most of those were relaxed by a learned potential and then loosely by DFT, which in a few left the potential's cell as it was.", "A label such as Ga1 counts that element's sites, in the structure's order.", "The formation energy is relative to α-Ga, fcc Al and N₂ molecules.", "The relaxed crystal is itself among the listed phases, one from the Materials Project.", "The gap in r²SCAN is typically 20 to 30% too narrow, by our tests."], "structure": {"cell": {"a": 5.139, "b": 3.163, "c": 5.477, "beta": 90.04}, "sites": [["Ga", "1a", 0, 0, 0], ["Ga", "1a", 0.4994, 0, 0.6653], ["Ga", "1b", 0.0001, 0.5, 0.4964], ["Al", "1b", 0.4987, 0.5, 0.1642], ["N", "1a", 0.3819, 0, 0.0055], ["N", "1a", 0.879, 0, 0.6653], ["N", "1b", 0.3798, 0.5, 0.4909], ["N", "1b", 0.8675, 0.5, 0.1642]], "relaxed_in": "r²SCAN", "before_relaxation": {"source": "a calculated one from the Materials Project", "space_group": "Pm", "cell": {"a": 5.146, "b": 3.167, "c": 5.484, "beta": 90.04}, "sites": [["Ga", "1a", 0, 0, 0], ["Ga", "1a", 0.4992, 0, 0.6651], ["Ga", "1b", 0, 0.5, 0.4962], ["Al", "1b", 0.4986, 0.5, 0.164], ["N", "1a", 0.3823, 0, 0.0061], ["N", "1a", 0.8789, 0, 0.6652], ["N", "1b", 0.3799, 0.5, 0.49], ["N", "1b", 0.8665, 0.5, 0.1641]]}}, "values": {"formation_energy_eV_per_atom": -0.894, "energy_above_hull_meV_per_atom": 4, "cohesive_energy_eV_per_atom": 4.8, "band_gap_eV": 2.89, "gap_is_direct": true, "least_direct_gap_eV": 2.89, "density_g_per_cm3": 5.45, "volume_Å3_per_atom": 11.13, "magnetic_order": "none", "dimensions_of_bonding": 3, "is_polar": true, "nearest_neighbours_Å": {"Al–N": 1.89, "Ga–N": 1.94}, "neighbours": {"Ga1, Ga2 and Ga3": "4 N at 1.94 to 1.96 Å [GaN₄ tetrahedron]", "Al": "4 N (1 at 1.89 and 3 at 1.90 Å) [AlN₄ tetrahedron]", "N1": "2 Al at 1.90 Å and 2 Ga at 1.96 Å", "N2": "4 Ga (3 at 1.94 and 1 at 1.95 Å)", "N3 and N4": "1 Al at 1.89 to 1.90 Å and 3 Ga at 1.94 to 1.95 Å"}, "shortest_distances_of_other_pairs_Å": {"Ga–Al": 3.14, "Ga–Ga": 3.15, "Al–Al": 3.16}, "lowest_mixture_of_other_formulas": [{"formula": "GaN", "space_group": "P6_3mc", "share_of_atoms": 0.75, "formation_energy_eV_per_atom": -0.653, "structure_is_from": "the Materials Project"}, {"formula": "AlN", "space_group": "P6_3mc", "share_of_atoms": 0.25, "formation_energy_eV_per_atom": -1.631, "structure_is_from": "the Materials Project"}], "energy_above_that_mixture_meV_per_atom": 4}, "measured": ["Measured on AlGa3N4 (alloy, P63mc): band gap 3.95 eV (film, 106 nm, 300 K, spectroscopic ellipsometry).", "Measured on Al0.25Ga0.75N (alloy): optical gap 4.2 eV (film, nanostructure, 10 K, approximate absorption edge, waveguide layer in GaN quantum dot heterostructure, photoluminescence excitation)."], "notes_on_the_results": {"notes": ["Through their 4 N, Ga1 and Ga2 each share corners with 8 Ga (Ga–N–Ga 107 to 110°) and 4 Al. Through its 4 N, Ga3 shares corners with 10 Ga (Ga–N–Ga 108 to 110°) and 2 Al. Through its 4 N, Al shares corners with 10 Ga and 2 Al (Al–N–Al 113°).", "An estimate puts this formula's other structure higher. It rests on a stored DFT result in the DFT code's r²SCAN. The nearest is in space group P-43m, and is estimated to lie about 10 meV per atom higher.", "No moments survive from a start with parallel spins.", "The band gap is direct, at Γ."]}, "run_times": {"relaxation_and_ground_state": ["The learned potential PET-MAD, first guess at the structure, which DFT may not use (8 atoms): 8 s on 4 vCPUs (AMD EPYC).", "r²SCAN single point, 2 runs (8 atoms): 6 s (90 k-points, spin-polarised) and 32 s (400 k-points) on 4 vCPUs (AMD EPYC).", "r²SCAN relaxation (8 atoms, 90 k-points, 4 steps): 7 s on 4 vCPUs (Intel Xeon 6975P-C).", "r²SCAN single point with band energies, 2 runs (8 atoms, 90 k-points): 4 s (bands at 5 k-points) and 10 s (bands at 192 k-points) on 4 vCPUs (AMD EPYC 9R45).", "Together these used 4.5 vCPU-minutes."]}}